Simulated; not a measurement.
{"formula": "Cu2FeTi3(PO4)6", "space_group": "P1", "property": "plasma frequency and Fermi velocity", "method": {"name": "r²SCAN+U (U = 3 eV on Cu, 2.5 eV on Fe and 1.4 eV on Ti)", "program": "The DFT code and BoltzTraP2 26.3.1", "known_error": "In our tests on 28 metals, its plasma frequencies missed the measured ones by 13% in the median and were mostly too high, most of all in the magnets Fe and FeSn, at 1.7 and 2.6 times the measured."}, "notes": ["BoltzTraP2 interpolated the bands from 666 irreducible k-points. The sums over the Fermi surface are at 300 K, without spin–orbit coupling. The plasma frequency is Drude's, unscreened. All electrons are taken to have one mean free path λ, which isn't calculated. Correlations that make electrons heavier are left out.", "These figures depend on the U, and this method can leave a real Mott insulator metallic.", "These are the figures of the magnetic order that is given, and can change much with that order.", "The remaining notes are on the crystal's structure and ground state.", "r²SCAN+U can choose the wrong magnetic order, or give one to a crystal that really has none.", "With a U, an order of the d orbitals can distort a crystal far more than it really does."], "caution": "Some of these results are doubtful; see the notes after them.", "values": {"plasma_frequency_eV": 0.15, "rms_fermi_velocity_1e5_m_per_s": 0.17, "resistivity_times_mean_free_path_1e-16_ohm_m2": 437, "lowest_plasma_frequency_eV": 0.05, "highest_plasma_frequency_eV": 0.23, "resistivity_times_mean_free_path_along_best_axis_1e-16_ohm_m2": 189, "resistivity_times_mean_free_path_along_worst_axis_1e-16_ohm_m2": null, "spin_polarisation_of_current_percent": 100}, "structure": {"cell": {"a": 8.44, "b": 8.561, "c": 8.579, "alpha": 60.21, "beta": 61.04, "gamma": 60.48}, "sites": [["Cu", "1a", 0, 0, 0], ["Cu", "1a", 0.4817, 0.5662, 0.3649], ["Fe", "1a", 0.4283, 0.8688, 0.8458], ["Ti", "1a", 0.0739, 0.6491, 0.6447], ["Ti", "1a", 0.564, 0.153, 0.1414], ["Ti", "1a", 0.9141, 0.3701, 0.3652], ["P", "1a", 0.2317, 0.9811, 0.2397], ["P", "1a", 0.2366, 0.5544, 0.9635], ["P", "1a", 0.2531, 0.2625, 0.5335], ["P", "1a", 0.7409, 0.7608, 0.459], ["P", "1a", 0.7502, 0.4631, 0.0306], ["P", "1a", 0.7568, 0.0422, 0.7537], ["O", "1a", 0.0569, 0.1342, 0.3099], ["O", "1a", 0.0619, 0.5037, 0.1223], ["O", "1a", 0.0733, 0.3285, 0.4846], ["O", "1a", 0.2153, 0.9688, 0.0759], ["O", "1a", 0.2223, 0.746, 0.9512], ["O", "1a", 0.2382, 0.0994, 0.7212], ["O", "1a", 0.2468, 0.5719, 0.7725], ["O", "1a", 0.2489, 0.7855, 0.403], ["O", "1a", 0.2652, 0.4297, 0.5456], ["O", "1a", 0.4169, 0.019, 0.181], ["O", "1a", 0.4205, 0.391, 0.0043], ["O", "1a", 0.4313, 0.205, 0.3709], ["O", "1a", 0.5587, 0.8102, 0.6162], ["O", "1a", 0.567, 0.6237, 0.001], ["O", "1a", 0.5748, 0.0079, 0.8083], ["O", "1a", 0.741, 0.4372, 0.2275], ["O", "1a", 0.7425, 0.6004, 0.4237], ["O", "1a", 0.7506, 0.931, 0.271], ["O", "1a", 0.757, 0.2332, 0.5931], ["O", "1a", 0.7643, 0.2703, 0.0445], ["O", "1a", 0.7725, 0.0483, 0.9244], ["O", "1a", 0.9194, 0.7016, 0.5078], ["O", "1a", 0.9303, 0.5044, 0.8739], ["O", "1a", 0.9355, 0.8794, 0.6951]], "relaxed_in": "r²SCAN+U (U = 3 eV on Cu, 2.5 eV on Fe and 1.4 eV on Ti)", "starting_structure": "a calculated one from the Materials Project"}, "ground_state": {"method": "r²SCAN+U", "program": "dft", "energy_above_hull_meV_per_atom": 17, "magnetic_order": "ferrimagnetic", "kind_of_order_is_decided_in_this_method": false}, "notes_on_the_results": {"notes": ["The plasma frequency is 0.23 eV at 2° from a, 0.10 at 21° from the normal to the ac plane and 0.05 normal to the ab plane, with a root mean square of 0.15.", "The resistivity times λ is 189 × 10⁻¹⁶ Ω m² at 2° from a, 813 at 20° from the normal to the ac plane and 2800 normal to the ab plane, with a harmonic mean of 437. A product of over 999 isn't given as a value, since it is only rough, and the k-mesh's noise can make it far too low.", "The mean plasma frequency is 0.15 eV for the majority spin and 0.00 eV for the minority spin, which add in squares. In these sums the two spins have 0.33 and 0.00 states per eV and atom. With one relaxation time, the current's spin polarisation is 100%, in favour of the majority spin.", "A plasma frequency under 0.2 eV may be mostly the k-mesh's noise.", "The remaining notes are on the crystal's structure and ground state.", "The crystal's relaxation moved far from the starting structure.", "The crystal's relaxation began in space group R3 with 36 atoms in the primitive cell, and didn't keep that symmetry.", "The lowest calculated mixture of competing phases rests on the fitted energy of Cu, with which that metal's compounds are usually off by 0.1 eV for each of its atoms, and seldom by over 0.3. Alloys and other metal-rich compounds of Cu are left out in r²SCAN+U, and one of them might lower the mixture.", "The magnetic order is undecided, since the lowest states are too close to rank with confidence.", "The ground state's Fermi level lies less than 0.1 eV above a gap of about 1.0 eV, with 1 electron between them for every 36 atoms, and less than 0.1 eV below a gap of about 1.3 eV, with 1 hole between them for every 36 atoms.", "The crystal comes out as a metal with its U, which suits insulators: a U favours moments, and an order of charges or orbitals that would open a gap can be missed."]}, "run_times": {"this_property": ["r²SCAN+U single point with band energies, 6 runs (36 atoms, 6×6×6 k-mesh, spin-polarised): from 5.3 min (bands at 106 k-points) to 10 min (bands at 320 k-points) on 16 vCPUs (AMD EPYC), summing to 46 min.", "BoltzTraP2, band interpolation and Boltzmann transport, 3 runs (36 atoms, 2 bands): from 2 s (106 irreducible k-points) to 4 s (666 irreducible k-points) on 4 vCPUs (AMD EPYC), summing to 8 s.", "Together these used 12 vCPU-hours."]}}